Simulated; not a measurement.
{"material": "Fm-3m ThN(111) on Pm-3n Cr₃Si(111)", "family": "joints between two conductors", "design": {"substrate": "Cr3Si", "film": "ThN", "fit": 1}, "method": "One abrupt interface between two stoichiometric slabs in vacuum, at 0 K, with the film strained to the substrate. Indices are on the axes of each space group's standard setting. Each crystal was relaxed beforehand in r²SCAN+rVV10 in VASP. The learned potential PET-MAD ranked its faces and endings, and with D3 chose the arrangement, and but for magnetic metals and some other magnets set the film's thinning and inner displacements and each slab's far face, which DFT holds as they are. r²SCAN+rVV10 in our DFT code (PAW, 480 eV, dipole correction) relaxed up to 6 Å on each side of the interface, and the same atoms of each slab alone, for up to three pairs of endings. The values are those of the pair with the highest work of separation less the cost of its two cuts, which is the potential's less what the bare slabs gain in DFT.", "check_against_measurements": {"summary": "The works were compared with published values for 30 pairs. The 6 pairs of solid elements, whose values rest on estimated surface energies, were 0.27 J/m² off (root mean square), but the 24 of a metal on a carbide, nitride or boride, mostly measured as liquid drops and then raised by 28% (the median by which the solid metals' calculated surface energies exceed their liquids' measured surface tensions), were 1.3 J/m² too high on average, and their differences hardly beat predicting none (1.15 against 1.26 J/m²). The work functions of 41 faces, nearly all of elements, were 0.31 eV off, and 0.11 eV too low on average. Works between other compounds, and the distance, are unchecked. About a fifth of the library was added after this comparison: most of its magnets, ordered alloys and semimetals, every crystal of over 24 atoms, and those with Pr, Nd or a noble gas.", "properties": {"work of separation": {"bar": "missed, with an error in a change of 1.18 J/m², against a bar of 0.45 and 1.44 for predicting no change", "least_change_taken_as_resolved": "1.45 J/m²"}, "contact potential": {"bar": "missed, with an error in a change of 0.41 eV, against a bar of 0.30 and 0.82 for predicting no change", "least_change_taken_as_resolved": "0.45 eV"}}}, "warnings": ["Nothing tests how far the two crystals would react in time, or whether this interface could be grown. Other faces, endings or oxygen contents can give very different values."], "substrate": {"formula": "Cr3Si", "space_group": "Pm-3n", "lattice_lengths_A": [4.466, 4.466, 4.466], "face": "(111)", "cells_in_the_ending": 1, "outer_planes_before_relaxing": "Si, Cr₃ at 0.6 Å, Si at 1.3 Å, Cr₃ at 1.9 Å", "on_the_relaxed_bare_face": "each element's outermost atom lies at a depth of 0.0 Å for Si and 0.7 Å for Cr", "bare_work_function_eV": 4.63}, "film": {"formula": "ThN", "space_group": "Fm-3m", "lattice_lengths_A": [5.16, 5.16, 5.16], "face": "(111)", "cells_in_the_ending": 1, "outer_planes_before_relaxing": "Th, N at 1.5 Å, Th at 3.0 Å", "on_the_relaxed_bare_face": "each element's outermost atom lies at a depth of 0.0 Å for Th and 1.4 Å for N", "note": "The lattice lengths are the unstrained crystal's, and the bare levels the strained film's.", "bare_work_function_eV": 3.72}, "fit": "3 cells of ThN(111) on 1 of Cr₃Si(111), with [1-21] along [10-1], in 34.5 Å² and 60 atoms; the film is strained by −0.1% and −0.1% in the plane and +0.0% along its normal", "values": {"work_of_separation_J_per_m2": 4.12, "shortest_distance_across_A": 2.87, "contact_potential_eV": -0.92}, "standard_errors": {}, "definitions": {"work_of_separation_J_per_m2": "The energy to part the interface into two relaxed slabs, with the film still strained.", "shortest_distance_across_A": "The shortest distance between an atom of the substrate and one of the film.", "contact_potential_eV": "The film's work function less the substrate's, on the bare faces that join."}, "search": ["the learned potential PET-MAD, with D3's dispersion, relaxed 64 placings of 4 pairs of endings, and has a work of separation of 4.24 J/m² for this one", "Cr₃Si ends, before relaxing and in one cell of its face, in Si, Cr₃ at 0.6 Å, Si at 1.3 Å, Cr₃ at 1.9 Å", "ThN ends, before relaxing and in one cell of its face, in Th, N at 1.5 Å, Th at 3.0 Å"], "other_endings": ["in the same DFT with Cr₃Si ending in Cr₃, Si at 0.6 Å, Cr₃ at 1.3 Å, Si at 1.9 Å and ThN ending in N, Th at 1.5 Å, N at 3.0 Å, which ranks 0.35 J/m² behind: contact potential +0.39 eV and work of separation 3.69 J/m², with a bare work function of 4.17 eV for Cr₃Si, a bare work function of 4.55 eV for ThN and N–Cr nearest across (its joined cell's furthest atom, of Th, moved 1.43 Å; less sure, for a rearranged joined cell and the start of a reaction or of mixing)", "in the same DFT with Cr₃Si ending in Cr₃, Si at 0.6 Å, Cr₃ at 1.3 Å, Si at 1.9 Å, which ranks 0.35 J/m² behind: contact potential −0.45 eV and work of separation 3.77 J/m², with a bare work function of 4.17 eV for Cr₃Si and Th–Cr nearest across (its joined cell's furthest atom, of Cr, moved 0.19 Å)"], "bonding": "shortest distance across 2.87 Å (Th–Si, the film's atom first); contacts within 1.17 times their covalent radii and 0.7 Å of both atoms' shortest: Th–Si 17.4 per nm² at 2.87–3.45 Å, Th–Cr 17.4 per nm² at 3.06–3.12 Å", "structure": {"cell_A": [[6.316, 0.0, 0.0], [-3.158, 5.47, 0.0], [0.0, 0.0, 35.84]], "symbols": "Cr Cr Cr Si Cr Cr Cr Si Cr Cr Cr Si Cr Cr Cr Si Cr Cr Cr Si Cr Cr Cr Si Cr Cr Cr Si Cr Cr Cr Si Cr Cr Cr Si N Th N Th N Th N Th N Th N Th N Th N Th N Th N Th N Th N Th", "substrate_atoms": 36, "positions_from_the_learned_potential_A": [[3.93, 3.13, 6.83], [1.65, 1.84, 6.83], [3.9, 0.5, 6.83], [0.0, 3.65, 7.3], [2.48, 4.04, 7.87], [1.58, 0.12, 7.86], [5.42, 1.31, 7.87], [3.16, 1.82, 8.73], [0.77, 5.0, 9.24], [-1.56, 3.64, 9.24], [0.79, 2.3, 9.24], [0.0, 0.0, 9.85], [2.37, 0.43, 10.53], [4.76, 1.83, 10.53], [2.35, 3.2, 10.53], [0.0, 3.65, 11.18], [0.79, 1.37, 11.81], [4.74, 0.0, 11.81], [-2.37, 4.1, 11.81], [3.16, 1.82, 12.43], [-0.8, 2.27, 13.09], [1.59, 3.65, 13.09], [-0.79, 5.03, 13.09], [0.0, 0.0, 13.76], [3.94, 3.15, 14.38], [1.62, 1.84, 14.38], [3.92, 0.48, 14.38], [0.0, 3.65, 14.93], [2.32, 4.07, 15.68], [-1.53, 5.44, 15.68], [-0.79, 1.43, 15.68], [3.16, 1.82, 16.51], [0.76, 4.96, 16.87], [-1.52, 3.64, 16.86], [0.77, 2.34, 16.87], [0.0, 0.0, 17.37], [1.05, 1.82, 29.01], [2.11, 3.64, 28.24], [0.01, 3.66, 26.37], [1.06, 1.83, 25.12], [2.13, 3.64, 23.67], [0.0, 3.65, 22.16], [1.01, 1.84, 20.77], [2.12, 3.56, 19.23], [4.21, 3.64, 29.01], [-1.05, 5.46, 28.24], [0.01, 0.01, 26.37], [-2.1, 3.65, 25.12], [2.12, 0.02, 23.67], [0.0, 0.0, 22.1], [-2.06, 3.7, 20.77], [2.19, 0.06, 19.23], [1.05, 5.46, 29.01], [-1.05, 1.82, 28.24], [3.17, 1.83, 26.37], [4.22, 0.0, 25.12], [5.26, 1.82, 23.67], [3.16, 1.83, 22.13], [1.08, 5.41, 20.77], [5.19, 1.87, 19.23]], "relaxed_positions_A": [[3.93, 3.13, 6.83], [1.65, 1.84, 6.83], [3.9, 0.5, 6.83], [0.0, 3.65, 7.3], [2.48, 4.04, 7.87], [1.58, 0.12, 7.86], [5.42, 1.31, 7.87], [3.16, 1.82, 8.73], [0.77, 5.0, 9.24], [-1.56, 3.64, 9.24], [0.79, 2.3, 9.24], [0.0, 0.0, 9.85], [2.37, 0.43, 10.53], [4.76, 1.83, 10.53], [2.35, 3.2, 10.53], [0.0, 3.65, 11.18], [0.79, 1.37, 11.81], [4.74, 0.0, 11.81], [-2.37, 4.1, 11.81], [3.16, 1.82, 12.44], [-0.8, 2.27, 13.09], [1.59, 3.64, 13.09], [-0.79, 5.02, 13.09], [0.0, 0.0, 13.79], [3.94, 3.15, 14.4], [1.62, 1.84, 14.4], [3.91, 0.48, 14.4], [0.0, 3.65, 14.95], [2.33, 4.07, 15.71], [-1.53, 5.45, 15.71], [-0.79, 1.42, 15.71], [3.16, 1.82, 16.55], [0.76, 4.98, 16.88], [-1.53, 3.64, 16.88], [0.78, 2.33, 16.88], [0.0, 0.0, 17.43], [1.05, 1.82, 29.19], [2.11, 3.64, 28.42], [0.01, 3.65, 26.55], [1.05, 1.82, 25.3], [2.12, 3.65, 23.84], [-0.0, 3.65, 22.3], [0.99, 1.84, 20.84], [2.12, 3.59, 19.32], [4.21, 3.64, 29.19], [-1.05, 5.46, 28.42], [0.01, 0.01, 26.55], [-2.1, 3.65, 25.3], [2.11, 0.02, 23.85], [0.0, 0.0, 22.27], [-2.06, 3.7, 20.84], [2.15, 0.04, 19.32], [1.05, 5.46, 29.19], [-1.05, 1.82, 28.42], [3.17, 1.83, 26.55], [4.21, 0.0, 25.3], [5.26, 1.82, 23.85], [3.16, 1.83, 22.28], [1.07, 5.4, 20.84], [5.21, 1.84, 19.33]], "largest_force_eV_per_A": 0.061}, "run_times": ["structure search with the learned potential PET-MAD and D3 (60 atoms): 145 s on 16 vCPUs (Intel Xeon).", "r²SCAN+rVV10 relaxation of a slab in our DFT code, 6 runs (24 to 60 atoms): 29 to 176 s each on 16 vCPUs (AMD EPYC, Intel Xeon).", "r²SCAN+rVV10 single point of a slab in our DFT code, 6 runs (24 to 60 atoms): 15 to 116 s each on 16 vCPUs (AMD EPYC, Intel Xeon).", "r²SCAN+rVV10 relaxation of a slab in our DFT code (60 atoms): 416 s on 16 vCPUs (AMD EPYC).", "r²SCAN+rVV10 single point of a slab in our DFT code (60 atoms): 407 s on 16 vCPUs (AMD EPYC)."]}